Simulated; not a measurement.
{"material": "amorphous Sb₃₄Ge₂₄As₁₁Te₃₁", "family": "selector and phase-change alloys", "design": {"base": "Sb", "second": "Te", "second_percent": 31, "third": "Ge", "third_percent": 24, "fourth": "As", "fourth_percent": 11}, "nominal_atomic_percent": {"As": 11.0, "Ge": 24.0, "Sb": 34.0, "Te": 31.0}, "method": "One cell of this glass, which learned potentials quenched from the melt and DFT then relaxed. One cell's values scatter about the glass's. The melts were cooled under a load, which was chosen to bring six trial glasses near their measured densities. So fast a quench leaves more disorder than a real glass has, and the composition may really crystallise or unmix. VASP then calculated the cells in r²SCAN+rVV10 at one k-point, without spin. A cell counts as relaxed if no force is over 0.15 eV/Å. A learned potential proposes how the ions follow a strain or a field, and directions in which it slides are pinned. That can leave one cell's modulus a fifth too high. The moduli are Voigt's averages, an upper bound. Neighbours are counted within 0.4 Å of the sum of their covalent radii but not across four-membered rings, and their means are over the atoms. The mean bond length averages each kind of bond's median. The formation energy is from the elements' crystals and molecules, whose runs had their own cutoff and k-meshes, with no correction. The electrons' responses are plain r²SCAN's. The spectrum is of independent electrons on a finer mesh, with the empty bands raised by HSE06's shift. Tauc's line is fitted where α is 100,000 to 400,000 per cm. The index is at 1550 nm, from that spectrum alone. The index leaves out the defects' absorption, below the Tauc gap or under 0.25 eV in r²SCAN. A nearly gapless cell's index can be a fifth from the others'.", "check_against_measurements": {"summary": "Against measurements on chalcogenide films and glasses, this method's mean error, and its root-mean-square error in a change, were: density 3% low and 4% (32 cases, and 1 with no value); Young's modulus 14% low and 20% (32 cases); index 7% high and 11% (18 cases); dielectric constant κ 4% high and 24% (8 cases, and 2 with no value); Tauc gap 22% low and 29% (27 cases). Over amorphous materials of all sorts, they were 1% high and 2% for 50 bond lengths, and 1% high and 13% for 53 coordination numbers. Between like materials the Tauc gap did no better than predicting no change. There were too few cases to judge dielectric constant κ. No formation energy or thermal conductivity was compared.", "properties": {"density": {"bar": "met", "least_change_taken_as_resolved": "10%"}, "Young's modulus": {"bar": "missed, with an error in a change of 20%, against a bar of 13% and 44% for predicting no change", "least_change_taken_as_resolved": "22%"}, "refractive index": {"bar": "missed, with an error in a change of 11%, against a bar of 3.5% and 22% for predicting no change", "least_change_taken_as_resolved": "13%"}, "mean bond length": {"bar": "missed, with an error in a change of 2.7% among films, against a bar of 2% and 22% for predicting no change", "least_change_taken_as_resolved": "4%"}, "mean coordination number": {"bar": "missed, with an error in a change of 13% (15% among films), against a bar of 10% and 69% for predicting no change", "least_change_taken_as_resolved": "17%"}}, "failed": {"Tauc gap, between like materials": "an error in a change of 29%, against a bar of 9% and 24% for predicting no change"}}, "atoms_in_the_cell": {"As": 11, "Ge": 25, "Sb": 35, "Te": 32}, "density_g_per_cm3": 5.598, "youngs_modulus_gpa": 25.415, "mean_coordination": 2.971, "mean_bond_length_angstrom": 2.723, "formation_energy_ev_per_atom": 0.083, "bulk_modulus_gpa": 19.734, "shear_modulus_gpa": 9.887, "failures": [], "structure_from_the_learned_potential": {"cubic_cell_side_angstrom": 14.601, "positions_angstrom": {"As": [[9.35, 4.301, 11.251], [9.343, 4.335, 13.716], [9.425, 1.885, 10.666], [6.593, 13.265, 6.112], [6.435, 12.476, 10.364], [12.807, 3.425, 9.227], [8.289, 0.94, 12.598], [3.806, 14.263, 8.169], [4.222, 3.341, 2.743], [5.961, 12.039, 14.326], [2.414, 5.619, 0.512]], "Ge": [[6.286, 1.024, 5.292], [8.171, 13.742, 2.16], [9.135, 12.396, 6.244], [6.309, 14.079, 8.407], [4.794, 6.242, 14.156], [7.444, 2.792, 13.954], [0.34, 12.568, 3.155], [9.585, 13.818, 4.211], [11.226, 7.173, 5.163], [3.531, 3.535, 5.092], [6.876, 9.396, 2.326], [2.168, 3.322, 1.278], [12.851, 5.878, 6.444], [6.162, 14.536, 11.779], [9.434, 8.445, 6.267], [0.504, 3.827, 12.276], [10.634, 9.814, 2.316], [1.67, 7.227, 2.197], [2.971, 7.587, 4.297], [12.114, 13.528, 9.841], [0.623, 6.559, 6.762], [2.728, 5.695, 5.823], [0.427, 2.966, 8.108], [0.155, 0.167, 14.295], [3.974, 12.657, 10.012]], "Sb": [[3.935, 12.553, 6.063], [3.774, 10.652, 13.694], [2.097, 2.003, 13.506], [4.986, 1.892, 10.431], [12.299, 11.334, 5.909], [10.76, 2.584, 7.686], [0.486, 6.249, 13.401], [5.304, 3.706, 12.653], [12.851, 5.813, 0.614], [7.639, 6.54, 13.528], [5.182, 9.533, 11.383], [12.527, 3.133, 11.831], [4.705, 14.361, 13.961], [12.787, 9.589, 8.187], [10.336, 5.397, 3.414], [10.775, 1.893, 1.384], [10.588, 0.035, 13.713], [7.705, 4.857, 5.04], [5.1, 0.791, 2.832], [13.531, 0.47, 11.514], [6.872, 5.418, 10.943], [11.95, 0.088, 3.351], [7.605, 1.822, 1.86], [5.597, 3.337, 6.64], [9.255, 7.929, 10.29], [0.982, 9.268, 0.576], [14.096, 11.824, 9.405], [11.526, 10.647, 12.774], [7.109, 7.222, 6.657], [12.347, 6.0, 9.046], [4.121, 9.847, 7.238], [9.931, 10.029, 8.388], [0.526, 6.902, 9.412], [0.4, 2.435, 3.152], [7.393, 1.944, 8.859]], "Te": [[12.656, 12.378, 1.861], [14.224, 11.208, 12.144], [12.629, 9.103, 4.029], [2.699, 13.33, 12.208], [9.159, 7.445, 1.853], [4.578, 8.575, 0.911], [8.123, 9.295, 12.534], [9.077, 5.284, 7.727], [2.762, 10.352, 9.758], [8.764, 10.316, 4.509], [6.732, 9.953, 8.319], [0.845, 0.707, 9.491], [1.796, 4.407, 10.022], [2.04, 1.513, 5.454], [12.735, 8.711, 0.511], [6.079, 5.117, 2.361], [5.347, 8.8, 4.538], [11.507, 14.382, 7.479], [5.946, 12.199, 2.38], [1.222, 8.924, 5.753], [10.06, 12.354, 10.942], [2.208, 10.868, 2.621], [9.489, 12.387, 0.375], [1.607, 0.008, 2.105], [3.873, 7.058, 11.726], [8.858, 1.603, 5.04], [12.427, 3.444, 5.518], [14.219, 5.767, 3.102], [13.42, 2.473, 0.426], [11.765, 8.121, 11.533], [0.158, 12.807, 5.738], [4.26, 6.166, 7.807]]}}, "structure_relaxed_by_dft": {"cubic_cell_side_angstrom": 14.825, "positions_angstrom": {"As": [[9.454, 4.261, 11.466], [9.411, 4.258, 13.922], [9.501, 1.846, 10.854], [6.697, 13.576, 6.201], [6.443, 12.737, 10.359], [13.178, 3.429, 9.39], [8.351, 0.863, 12.762], [3.825, 14.558, 8.216], [4.292, 3.465, 2.953], [6.044, 12.151, 14.553], [2.622, 5.62, 0.447]], "Ge": [[6.458, 1.122, 5.329], [8.112, 13.961, 2.192], [9.245, 12.625, 6.247], [6.338, 14.434, 8.487], [5.665, 6.41, 14.201], [7.483, 2.747, 14.081], [0.199, 12.713, 3.077], [9.614, 14.07, 4.201], [11.354, 7.345, 5.43], [3.571, 3.547, 5.376], [6.878, 9.459, 2.351], [2.303, 3.371, 1.316], [13.043, 6.023, 6.69], [6.178, 14.725, 11.904], [9.505, 8.65, 6.452], [0.539, 3.785, 12.516], [10.653, 9.974, 2.482], [1.805, 7.113, 2.218], [3.026, 7.557, 4.391], [12.293, 13.811, 10.014], [0.64, 6.681, 6.94], [2.79, 5.737, 6.096], [0.656, 3.007, 8.32], [0.106, 0.208, 14.535], [3.966, 12.898, 10.051]], "Sb": [[4.014, 12.856, 6.126], [3.911, 10.695, 13.86], [2.139, 1.977, 13.803], [5.023, 1.937, 10.654], [12.43, 11.549, 5.949], [11.056, 2.673, 7.854], [0.51, 6.153, 13.779], [5.356, 3.782, 12.866], [13.069, 5.881, 0.793], [8.317, 6.742, 13.419], [5.321, 9.775, 11.444], [12.775, 3.073, 12.001], [4.721, 14.443, 14.097], [12.901, 9.838, 8.281], [10.607, 5.618, 3.572], [10.888, 1.875, 1.356], [10.66, 14.822, 13.927], [8.109, 4.947, 5.153], [5.151, 0.938, 2.944], [13.789, 0.44, 11.702], [7.027, 5.423, 11.134], [11.992, 0.058, 3.324], [7.597, 1.839, 1.791], [5.777, 3.338, 6.746], [9.17, 8.367, 10.438], [1.044, 9.148, 0.562], [14.252, 12.042, 9.587], [11.572, 10.809, 12.937], [7.259, 7.248, 6.741], [12.644, 6.01, 9.341], [4.172, 10.109, 7.254], [10.041, 10.375, 8.473], [0.594, 6.986, 9.637], [0.437, 2.378, 3.117], [7.393, 2.076, 9.057]], "Te": [[12.704, 12.583, 1.832], [14.281, 11.425, 12.319], [12.723, 9.28, 4.152], [2.736, 13.427, 12.371], [9.328, 7.569, 1.944], [4.73, 8.548, 0.82], [8.079, 10.019, 12.51], [9.34, 5.468, 7.876], [2.743, 10.594, 9.706], [8.815, 10.484, 4.582], [6.783, 10.268, 8.294], [0.913, 0.708, 9.664], [1.93, 4.541, 10.323], [1.996, 1.55, 5.485], [13.048, 8.788, 0.609], [6.3, 5.06, 2.488], [5.409, 8.766, 4.585], [11.586, 14.672, 7.648], [5.962, 12.284, 2.375], [1.205, 8.959, 5.749], [10.244, 12.59, 11.124], [2.001, 10.903, 2.618], [9.546, 12.632, 0.435], [1.596, 14.744, 2.105], [4.215, 7.251, 12.011], [9.049, 1.664, 5.117], [12.688, 3.571, 5.69], [14.492, 5.841, 3.202], [13.532, 2.499, 0.431], [11.783, 8.357, 11.566], [0.092, 12.946, 5.684], [4.293, 6.053, 8.139]]}}, "run_times": ["melt and quench on a learned NEP in LAMMPS, and an anneal on PET-MAD-S 1.6, 6 runs (97 to 103 atoms): 742 to 924 s each on 4 vCPUs (AMD EPYC, Intel Xeon).", "r²SCAN+rVV10 relaxation in VASP, 6 runs (97 to 103 atoms): 680 to 1,722 s each on 16 vCPUs (AMD EPYC, Intel Xeon).", "r²SCAN response to a field in VASP, with no result, 3 runs: 75 to 87 s each on 16 vCPUs (AMD EPYC, Intel Xeon).", "r²SCAN+rVV10 elastic constants in VASP, 6 runs (97 to 103 atoms): 639 to 1,119 s each on 16 vCPUs (AMD EPYC, Intel Xeon).", "HSE06 levels in VASP, 4 runs (97 to 103 atoms): 90 to 231 s each on 16 vCPUs (AMD EPYC, Intel Xeon).", "r²SCAN optical spectrum in VASP, 4 runs (97 to 103 atoms): 385 to 711 s each on 16 vCPUs (AMD EPYC, Intel Xeon).", "r²SCAN response to a field in VASP (103 atoms): 4,588 s on 16 vCPUs (AMD EPYC).", "r²SCAN+rVV10 force constants in VASP (103 atoms): 637 s on 16 vCPUs (Intel Xeon)."]}